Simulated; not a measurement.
{"formula": "Pt5Ge2", "space_group": "C2/c", "property": "electric field gradients and quadrupole couplings", "method": {"name": "r²SCAN", "program": "dft", "known_error": "These runs use's own PAW data, which differ from the ground state's."}, "notes": ["The gradients are for atoms at rest. Vzz is the tensor's principal value of largest size. A coupling is the size of eQVzz/h, for the isotope's tabulated quadrupole moment Q (Stone, IAEA, INDC(NDS)-0833, 2021). A site's number counts its element's sites in the structure's order.", "Spin–orbit coupling is left out, which can move the gradients at and beside Pt. In our tests it moved some heavy elements' by next to nothing, and Bi's in Bi₂Se₃ by over half."], "caution": "Some of these results are doubtful; see the notes after them.", "values": {"sites": {"Pt1": {"Vzz_1e21_V_per_m2": 6.75, "asymmetry": 0.35, "Vzz_axis": "at 46° to its shortest bond (to Ge)"}, "Pt2": {"Vzz_1e21_V_per_m2": 7.71, "asymmetry": 0.59, "Vzz_axis": "at 78° to its shortest bond (to Ge)"}, "Pt3": {"Vzz_1e21_V_per_m2": 10.1, "asymmetry": 0.28, "Vzz_axis": "at 41° to its shortest bond (to Ge)"}, "Ge": {"Vzz_1e21_V_per_m2": 7.28, "asymmetry": 0.68, "isotope": "73Ge", "quadrupole_coupling_size_MHz": 34.5, "highest_NQR_line_MHz": 5.53}}}, "structure": {"cell": {"a": 10.867, "b": 5.615, "c": 7.484, "beta": 96.33}, "sites": [["Pt", "4e", 0, 0.0927, 0.25], ["Pt", "8f", 0.1216, 0.2545, 0.9572], ["Pt", "8f", 0.1337, 0.2319, 0.5784], ["Ge", "8f", 0.1657, 0.401, 0.2681]], "relaxed_in": "r²SCAN", "starting_structure": "a calculated one from the Open Quantum Materials Database"}, "ground_state": {"method": "r²SCAN", "program": "dft", "energy_above_hull_meV_per_atom": 3, "magnetic_order": "none"}, "notes_on_the_results": {"notes": ["By Löwdin's projections in the DFT code, Pt1's d orbitals hold 8.96 electrons, and dxy + dx²−y² − (dxz + dyz)/2 − dz² is −0.01, with z along the axis of Vzz; Pt2's d orbitals hold 9.02 electrons, and dxy + dx²−y² − (dxz + dyz)/2 − dz² is −0.10, with z along the axis of Vzz; Pt3's d orbitals hold 8.98 electrons, and dxy + dx²−y² − (dxz + dyz)/2 − dz² is −0.04, with z along the axis of Vzz. These counts move charge from anions to cations, so they compare only between sites with like neighbours, and to about 0.03 electron. A positive imbalance makes Vzz more positive, but uneven p orbitals, which aren't counted, often outweigh it.", "The gradient at Pt1, Pt2 and Pt3 is what is left of large parts that cancel.", "At Ge, a coarser mesh of k-points may change the gradient by up to a quarter, or by 0.04 × 10²¹ V/m² where it is small.", "We haven't compared a gradient at Pt1, Pt2 and Pt3 with measurement, so the known error doesn't cover it."]}, "run_times": {"this_property": ["r²SCAN single point with electric field gradients (14 atoms, 972 k-points): 55 s on 16 vCPUs (Intel Xeon).", "r²SCAN single point with electric field gradients on a coarser k-mesh as a check (14 atoms, 480 k-points): 3.0 min on 4 vCPUs (Intel Xeon).", "r²SCAN single point (14 atoms, 480 k-points): 31 s on 16 vCPUs (AMD EPYC).", "Together these used 35 vCPU-minutes."]}}